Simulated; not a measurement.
{"formula": "PrScO3", "space_group": "Pnma", "property": "relaxed structure and ground state", "method": {"name": "r²SCAN+D3", "program": "our DFT code", "in_general": "The crystal is relaxed with density functional theory in our DFT code, a plane-wave PAW code, using r²SCAN+D3, with spin. That is r²SCAN, a meta-GGA functional, with the D3(BJ) correction for dispersion forces. DFT starts from a learned potential's guess (PET-MAD or PET-OMat) where that lies near the starting structure, and from the starting structure too where the guess goes far. A few collinear magnetic orders are tried wherever a moment survives, and the relaxation keeps the starting symmetry unless such an order lowers it. All this is at 0 K, for perfectly ordered crystals, without zero-point energy, spin–orbit coupling or a Hubbard U. D3 adds an attraction between pairs of atoms, whose strength goes by their elements and their numbers of neighbours. It is used with Becke–Johnson damping and without its three-body term. D4 has one, but its pair terms differ too, since they depend on charges and have other fitted numbers. In the binding between layers, chains or molecules, that difference outweighed the triples in about half of 38 crystals that we compared. For some elements the pairs' strength can change abruptly with the number of neighbours, which put steps of up to 75 meV per atom in the energies of their measured crystals as we scaled the cells. Such steps turned up with Cr, Mn, Fe, Co, Ni, Ge, Mo, Tc, Ru, Pd, In, Sn, W, Re, Tl and Pb, though seldom with some of them.", "caveats": ["Holding 4f in the core leaves false steps in formation energy. Beyond La's own error against measurement, our sesquioxides in plain r²SCAN are bound too weakly by 0.4 eV for each Pr, 0.25 for Nd and 0.1 for Sm, and too strongly by up to 0.1 for Tb to Er and 0.2 for Tm.", "The steps are smaller in alloys. The energy above competing phases mostly cancels these steps. A frozen 4f shell overstates the lanthanides' contraction. In our r²SCAN tests against measured cells, insulators' volumes were typically 2% too large with Pr or Nd and 1 to 2% too small with Dy to Tm, against 0.5% too large with Y, La or Lu.", "Our PAW files hold the 4f electrons of Pr in the core, as those of a trivalent ion, so its 4f moments and levels are left out unless a method treats that shell by name."]}, "notes": ["Pr is calculated as trivalent, with its 4f electrons held in the core, so their moment and levels are left out. Its PAW file is pslibrary's, regenerated by Quantum ESPRESSO 7.5's atomic code with an added f projector that was set by agreement with VASP.", "Holding 4f in the core leaves false steps in formation energy. Beyond La's own error against measurement, our sesquioxides in plain r²SCAN are bound too weakly by 0.4 eV for each Pr, 0.25 for Nd and 0.1 for Sm, and too strongly by up to 0.1 for Tb to Er and 0.2 for Tm. Gd's and Lu's, with 4f in the valence, are 0.15 and 0.2 too weak on that scale. The steps are smaller in alloys. The energy above competing phases mostly cancels these steps. A frozen 4f shell overstates the lanthanides' contraction. In our r²SCAN tests against measured cells, insulators' volumes were typically 2% too large with Pr or Nd and 1 to 2% too small with Dy to Tm, against 0.5% too large with Y, La or Lu."], "values": {"volume_Å3_per_atom": 13.03, "density_g_per_cm3": 5.96, "formation_energy_eV_per_atom": -3.816, "band_gap_eV": 4.9, "least_direct_gap_eV": 4.9, "magnetic_order_without_4f_moments": "none"}, "structure": {"cell": {"a": 5.794, "b": 8.027, "c": 5.603}, "sites": [["Pr", "4c", 0.0534, 0.25, 0.4858], ["Sc", "4a", 0, 0, 0], ["O", "4c", 0.4644, 0.25, 0.6026], ["O", "8d", 0.2022, 0.5545, 0.7014]], "relaxed_in": "r²SCAN+D3", "starting_structure": "a measured one from the Crystallography Open Database", "before_relaxation": {"space_group": "Pnma", "cell": {"a": 5.78, "b": 8.025, "c": 5.608}, "sites": [["Pr", "4c", 0.0507, 0.25, 0.4879], ["Sc", "4a", 0, 0, 0], ["O", "4c", 0.4605, 0.25, 0.6052], ["O", "8d", 0.1992, 0.5555, 0.6977]]}}, "measured": ["Measured at 298 K: a = 5.780 Å, b = 8.025 Å and c = 5.608 Å (Gesing et al., Zeitschrift für Kristallographie - New Crystal Structures 224, 365, 2009; COD 8103032). The relaxed volume is 0.2% larger. In the measured cell, the relaxed fractional coordinates put every atom within 0.03 Å of its measured place."], "notes_on_the_results": {"notes": ["Relaxed PrScO₃: space group Pnma, 20 atoms in the primitive cell, 13.03 Å³ per atom, 5.96 g/cm³", "Neighbours: Pr has 8 O at 2.36 to 2.86 Å [1 more O at 3.34 Å]. Sc has 6 O (2 at 2.09, 2 at 2.10 and 2 at 2.11 Å) [ScO₆ octahedron]. O1 has 2 Sc at 2.10 Å (146° apart) and 2 Pr at 2.36 and 2.47 Å. O2 has 2 Sc at 2.09 and 2.11 Å (148° apart) and 3 Pr (1 at 2.40, 1 at 2.65 and 1 at 2.86 Å). The shortest Pr–Sc distance is 3.28 Å and Pr–Pr 3.92 Å.", "Formation energy: −3.816 eV per atom, from double hcp Pr (space group P6_3/mmc), hcp Sc (space group P6_3/mmc, ferromagnetic in r²SCAN+D3, unlike the real metal; the moments lower it by about 40 meV per atom) and O₂ molecules.", "Magnetism: no moments survive from a start with parallel spins. Pr's 4f moment is left out, since its 4f electrons are held in the core.", "Band gap (r²SCAN+D3): 4.90 eV, direct, at Γ."]}, "run_times": {"this_calculation": ["Our DFT code, r²SCAN+D3 single point, 2 runs (20 atoms): 21 s (36 k-points, spin-polarised) and 27 s (150 k-points) on 4 vCPUs (Intel Xeon).", "Our DFT code, r²SCAN+D3 relaxation (20 atoms, 36 k-points, 5 steps): 21 s on 4 vCPUs (Intel Xeon).", "Our DFT code, r²SCAN+D3 single point with band energies (20 atoms, 36 k-points, bands at 72 k-points): 10 s on 16 vCPUs (Intel Xeon).", "Our DFT code, r²SCAN+D3 single point with band energies, 2 runs (20 atoms, 36 k-points): 13 s (bands at 10 k-points) and 17 s (bands at 14 k-points) on 4 vCPUs (Intel Xeon).", "s-dftd3, D3 dispersion energies at several volumes (20 atoms): 1 s on 4 vCPUs (AMD EPYC).", "Together these used 9.3 vCPU-minutes."]}}